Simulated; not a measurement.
{"formula": "NaBi", "space_group": "P4/mmm", "property": "electron–phonon coupling and superconductivity", "method": {"name": "An attempt at harmonic phonons and their coupling to the electrons by linear response in r²SCAN, without spin–orbit coupling", "program": "dft", "known_error": "In our tests, several metals that have been made had an imaginary phonon in PBEsol, and of the 48 that didn't, three had one in r²SCAN."}, "notes": ["The second relaxation and the linear response have no dispersion forces."], "caution": "The crystal's structure or ground state is in some doubt; see the notes after the results.", "values": {"electron_phonon_coupling_lambda": null, "superconducting_temperature_K": null}, "structure": {"cell": {"a": 3.388, "c": 4.833}, "sites": [["Na", "1a", 0, 0, 0], ["Bi", "1d", 0.5, 0.5, 0.5]], "relaxed_in": "r²SCAN+rVV10", "starting_structure": "a calculated one from the Materials Project"}, "measured": ["The measured electron–phonon coupling is 0.62, by McMillan's formula from the critical temperature, on a sample quenched from the melt and annealed (Kushwaha et al., arXiv:1403.3869, 2014).", "The measured superconducting critical temperature is 2.15 K, by heat capacity, on a sample quenched from the melt and annealed (Kushwaha et al., arXiv:1403.3869, 2014).", "The coupling isn't measured directly. It is fitted to a tunnelling spectrum, or worked out from the critical temperature with an assumed Coulomb repulsion."], "ground_state": {"method": "r²SCAN+rVV10", "program": "dft", "energy_above_hull_meV_per_atom": 0, "magnetic_order": "none"}, "notes_on_the_results": {"notes": ["No value is given. In r²SCAN it has an imaginary harmonic phonon, of 3.5i meV at q = (0.5, 0.25, 0.25) in the reciprocal axes of the cell that is given. The crystal may distort, or be held by its atoms' own motion, or the functional may be wrong. A mode this small can also come from too few k-points. In that phonon, Bi has 85% of the atoms' mean square displacement and Na 15%. That displacement is 88% in the plane of a and b and 12% along c. Of the mean square motion between Bi and its nearest neighbours (Na and Bi), 43% is along the bonds and the rest across them. For the linear response, the crystal was first relaxed again in r²SCAN, where its volume is 1.8% larger. Spin–orbit coupling is left out, which may matter with Bi.", "The remaining notes are on the crystal's structure and ground state.", "Learned potentials relaxed some other structures of this formula and put them higher, and DFT didn't calculate them, so one may still be lower."]}, "run_times": {"this_property": ["r²SCAN single point (2 atoms, 150 k-points): 4 s on 4 vCPUs (Intel Xeon).", "r²SCAN relaxation, 2 runs (2 atoms): 23 s (3,600 k-points, 4 steps) and 28 s (1,694 k-points, 5 steps) on 4 vCPUs (Intel Xeon).", "r²SCAN DFPT electron–phonon coupling with its ground state, Boltzmann resistivity and Eliashberg equations, stopped early after an imaginary phonon (2 atoms, 864 k-points, 32-point q-mesh): 56 s on 16 vCPUs (Intel Xeon).", "Together these used 19 vCPU-minutes."]}}